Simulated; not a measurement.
{"subject": "A step of wet etching: the Si–Cl bond of SiCl(OH)₂–Cl, attacked in water by water, with 3 further water molecules", "context": "The molecule can be a dissolved product of etching. The etchant is met in rinses and every aqueous bath. Clusters and etchants are crossed systematically, so this needn't be a workable etch, and one step's rate isn't a film's etch rate.", "cluster_smiles": "O[Si:1](O)(Cl)[Cl:2]", "etchant_smiles": "[OH2:3]", "numbered_atoms": "1 is the centre, 2 leaves it, and 3 or an atom like it attacks. Protons on N, O, S and halogens are free to move, so the names are of the starting forms.", "total_charge": 0, "method": {"search": "A learned potential (OrbMol-v2), with a correction for the solvent that we fitted to DFT, searched at random for the complexes, intermediates and saddles, with protons passing directly or by way of the other molecules. It kept only paths on which the named etchant breaks the named bond, though a water may bind the centre too, and which leave the cluster's other bonds whole. So an attack by another of the molecules, on another bond or on a capping group may be faster. Most of that search ran on a quicker network that we taught to copy the potential, which then refined the lowest. All structures are closed shells, so no path by way of radicals, or of the solid's own electrons and holes, was searched.", "structures_and_vibrations": "B3LYP-D4 in PySCF, in a C-PCM continuum of water with SMD's radii (but at least 2 Å for metals), then converged the lowest candidates, followed each saddle downhill to both its ends by relaxations in short steps, and gave the vibrations, by differences of its forces. Its basis is def2-SVP on H to F, and def2-TZVP on heavier atoms without the main groups' f functions, with diffuse functions on N, chalcogens and halogens. Every structure, vibration and energy here is from DFT or beyond. ", "energies": "Final energies are single points by PySCF, in the def2-TZVPD basis with density fitting, in SMD's continuum of water at 25 °C, with SMD18's radii for Br and I and at least 2 Å for each metal. Elements past Kr have def2's scalar-relativistic core potentials, and there is no other relativity, no spin–orbit coupling and no counterpoise correction. The second continuum is C-PCM, with 1.2 times the van der Waals radii (1.32 Å for H, and at least 2.4 Å for metals) and no surface tensions. The values in a vacuum are on the same structures. There most ions with two or more negative charges don't bind their last electrons, which only the basis holds in. CCSD(T) is a composite estimate of its basis limit in a vacuum, with ωB97M-V's solvation energy added: Hartree–Fock in quadruple zeta, MP2's correlation extrapolated from triple and quadruple zeta (both by PySCF), and Psi4's DLPNO-CCSD(T) less its local MP2 in triple zeta, with its normal cut-offs, but for a tight one on pairs and looser ones on triples. The bases are jun-cc-pV(n+d)Z for H, B to F and Al to Cl, cc-pwCVnZ for the d block, and aug-cc-pwCVnZ less its highest diffuse shell for the heavier p block, with core potentials from Cu on. The d block's outer cores and the heavier p block's d shells are correlated, and other cores are frozen. On 14 small reactions of ours, the local approximation was 0.014 eV (0.6% of their mean size) from canonical CCSD(T) on average, and at most 0.04 eV (3%), and bound every complex a little too weakly.", "charges_and_bond_orders": "Charges, Wiberg's bond orders (both in intrinsic atomic orbitals) and frontier levels are ωB97M-V's in SMD. Atoms are numbered by their lines in that point's own structure, and angles are in degrees.", "free_energies": "A free energy adds to each method's energy the zero-point and thermal terms of a rigid rotor and harmonic oscillator, with Grimme's free-rotor entropy for soft modes, at 1 mol/L. Each state is the lowest arrangement that was found for it, with no symmetry number or entropy of conformers, so values are for one bond. Changes of conformer and of hydrogen bonds, the moves of protons away from an intermediate's centre or within the reactants' and products' complexes, and a metal's uptake of water are all taken to be fast.", "barriers_and_rates": "The barrier is the largest rise in free energy along the path, from the separate reactants, their complex, or any intermediate that is reached before that rise's top. B3LYP-D4, with estimated thermal terms, judges which minima off the path are so reached. But where such a minimum seemed deep enough to raise the barrier, and its way in lay within about 30 kJ/mol of that top, ωB97M-V at 25 °C settles it for all methods. Every method's barrier is along the path that is lowest by ωB97M-V, which needn't be its own lowest. Rates are Eyring's, with no tunnelling or recrossing. The continuum is that of pure water at 25 °C at every temperature, which is a rough stand-in for a hot or concentrated bath, and its own entropy is counted in the energy. Bringing molecules together costs a gas's entropy here, so a barrier from the separate reactants probably grows too fast with temperature, by roughly 15 kJ/mol in 100 K, and these rates give no reliable activation energy."}, "known_errors": "These calculations missed their check against measurements, in every method. On 31 measured rates of molecules in water, ωB97M-V's barriers are 13 kJ/mol (17%) off on average, which is over a hundredfold in rate. It orders 49 of 53 clearly different pairs of molecules' rates rightly, but its differences are about as far off as the measured ones are large. Against 19 etch rates of Si, Ge and their compounds, each taken as one site's barrier, it's 27 kJ/mol (30%) off, and orders only 16 of 21 clear pairs rightly, so it doesn't predict selectivities. Its 22 activation energies are 30 kJ/mol (51%) too low on average. No molecule tested an oxidation, fluoride's attack on Si, or any bond of Si or Ge but Si–O, and nothing tested HfO₂, ZrO₂, a low-k film or any III–V compound but AlN. In our own tests, three new searches in place of the one, with an earlier and less thorough way of following them up, moved 102 barriers by 4 kJ/mol (6%) on average, 13 of them by over 10, and by at most 26. Converging and vibrating the structures again in a triple-zeta basis on every atom moved 21 smaller cases' barriers by 1.2 kJ/mol (1.4%) on average, and by at most 4. The forces leave out the grid's response. Adding it, on a finer grid, moved 34 structures' free energies by 0.3 kJ/mol on average (0.4% of a typical barrier), and by at most 3.", "separate_reactants": {"about": "The zero of every level is the cluster alone at 1 mol/L, and the etchant together with its waters at 13.8 mol/L, which is pure water's 55.3 shared among such clusters, each in the continuum.", "cluster": {"centre": "Si2", "centre's_charge": 1.62, "centre's_neighbours": [{"atoms": "Si2–Cl5", "group": "Cl, which leaves", "length_ang": 2.059, "bond_order": 0.86, "charge": -0.35, "hydrogen_bonds_accepted": 0}, {"atoms": "Si2–O1", "group": "OH", "length_ang": 1.615, "bond_order": 0.78, "charge": -0.9, "hydrogen_bonds_accepted": 0, "angle_from_the_leaving_atom": 111}, {"atoms": "Si2–O3", "group": "OH", "length_ang": 1.616, "bond_order": 0.78, "charge": -0.9, "hydrogen_bonds_accepted": 0, "angle_from_the_leaving_atom": 111}, {"atoms": "Si2–Cl4", "group": "Cl", "length_ang": 2.059, "bond_order": 0.86, "charge": -0.35, "hydrogen_bonds_accepted": 0, "angle_from_the_leaving_atom": 107}], "highest_filled_eV": -11.418, "lowest_empty_eV": 0.507}, "etchant_with_its_waters": {"molecules": "4 H₂O", "highest_filled_eV": -11.552}}, "mechanism": "associative: the centre takes a new group, and the bond breaks afterwards", "lowest_path_found": [{"point": "the reactants' complex", "molecules": "SiH₂O₂Cl₂ + 4 H₂O", "free_energy_at_25_C_kJ_per_mol": {"ωB97M-V": 5.7, "PBE0-D3(BJ)": 0.6, "r²SCAN-D4": 0.1, "LC-ωPBE-D3(BJ)": 6.3, "CCSD(T)": 7.8, "ωB97M-V in C-PCM": 5.2}, "energy_without_thermal_terms_by_ωB97M-V_kJ_per_mol": -43.4, "centre": "Si2", "centre's_charge": 1.6, "centre's_neighbours": [{"atoms": "Si2–Cl5", "group": "Cl, which leaves", "length_ang": 2.078, "bond_order": 0.82, "charge": -0.38, "hydrogen_bonds_accepted": 0}, {"atoms": "Si2–O1", "group": "OH", "length_ang": 1.61, "bond_order": 0.8, "charge": -0.93, "hydrogen_bonds_accepted": 0, "angle_from_the_leaving_atom": 109}, {"atoms": "Si2–O3", "group": "OH", "length_ang": 1.61, "bond_order": 0.8, "charge": -0.93, "hydrogen_bonds_accepted": 0, "angle_from_the_leaving_atom": 109}, {"atoms": "Si2–Cl4", "group": "Cl", "length_ang": 2.058, "bond_order": 0.86, "charge": -0.36, "hydrogen_bonds_accepted": 0, "angle_from_the_leaving_atom": 107}]}, {"point": "saddle 1", "what": "Between the two ends of its descents, Si2–O6 forms.", "unstable_mode_per_cm": "152i", "that_mode_mostly_changes": ["Si2–O6"], "free_energy_at_25_C_kJ_per_mol": {"ωB97M-V": 33.8, "PBE0-D3(BJ)": 40.1, "r²SCAN-D4": 35.8, "LC-ωPBE-D3(BJ)": 40.3, "CCSD(T)": 38.4, "ωB97M-V in C-PCM": 35.3}, "energy_without_thermal_terms_by_ωB97M-V_kJ_per_mol": -21.1, "centre": "Si2", "centre's_charge": 1.59, "centre's_neighbours": [{"atoms": "Si2–Cl5", "group": "Cl, which leaves", "length_ang": 2.145, "bond_order": 0.73, "charge": -0.45, "hydrogen_bonds_accepted": 0}, {"atoms": "Si2–O1", "group": "OH", "length_ang": 1.622, "bond_order": 0.79, "charge": -0.92, "hydrogen_bonds_accepted": 0, "angle_from_the_leaving_atom": 97}, {"atoms": "Si2–O3", "group": "OH", "length_ang": 1.64, "bond_order": 0.75, "charge": -0.9, "hydrogen_bonds_accepted": 0, "angle_from_the_leaving_atom": 95}, {"atoms": "Si2–Cl4", "group": "Cl", "length_ang": 2.093, "bond_order": 0.8, "charge": -0.39, "hydrogen_bonds_accepted": 0, "angle_from_the_leaving_atom": 98}, {"atoms": "Si2–O6", "group": "OH₂", "length_ang": 2.26, "bond_order": 0.23, "charge": -0.75, "hydrogen_bonds_accepted": 0, "angle_from_the_leaving_atom": 176}]}, {"point": "intermediate 1", "what": "an adduct", "molecules": "SiH₄O₃Cl₂ + 3 H₂O", "free_energy_at_25_C_kJ_per_mol": {"ωB97M-V": 18.4, "PBE0-D3(BJ)": 19.0, "r²SCAN-D4": 14.9, "LC-ωPBE-D3(BJ)": 21.2, "CCSD(T)": 22.8, "ωB97M-V in C-PCM": 17.3}, "energy_without_thermal_terms_by_ωB97M-V_kJ_per_mol": -35.6, "centre": "Si2", "centre's_charge": 1.63, "centre's_neighbours": [{"atoms": "Si2–Cl5", "group": "Cl, which leaves", "length_ang": 2.113, "bond_order": 0.78, "charge": -0.41, "hydrogen_bonds_accepted": 0}, {"atoms": "Si2–O1", "group": "OH", "length_ang": 1.65, "bond_order": 0.74, "charge": -0.9, "hydrogen_bonds_accepted": 0, "angle_from_the_leaving_atom": 116}, {"atoms": "Si2–O3", "group": "OH", "length_ang": 1.65, "bond_order": 0.74, "charge": -0.9, "hydrogen_bonds_accepted": 0, "angle_from_the_leaving_atom": 116}, {"atoms": "Si2–Cl4", "group": "Cl", "length_ang": 2.34, "bond_order": 0.55, "charge": -0.57, "hydrogen_bonds_accepted": 0, "angle_from_the_leaving_atom": 91}, {"atoms": "Si2–O6", "group": "OH₂", "length_ang": 1.802, "bond_order": 0.46, "charge": -0.73, "hydrogen_bonds_accepted": 0, "angle_from_the_leaving_atom": 93}]}, {"point": "saddle 2", "what": "Between the two ends of its descents, Si2–Cl5 breaks and H15 moves from O1 to O8.", "unstable_mode_per_cm": "133i", "that_mode_mostly_changes": ["Si2–Cl5"], "free_energy_at_25_C_kJ_per_mol": {"ωB97M-V": 21.1, "PBE0-D3(BJ)": 19.7, "r²SCAN-D4": 14.7, "LC-ωPBE-D3(BJ)": 24.6, "CCSD(T)": 29.4, "ωB97M-V in C-PCM": 19.2}, "energy_without_thermal_terms_by_ωB97M-V_kJ_per_mol": -25.6, "centre": "Si2", "centre's_charge": 1.69, "centre's_neighbours": [{"atoms": "Si2–Cl5", "group": "Cl, which leaves", "length_ang": 2.664, "bond_order": 0.32, "charge": -0.71, "hydrogen_bonds_accepted": 0}, {"atoms": "Si2–O1", "group": "OH₂", "length_ang": 1.728, "bond_order": 0.54, "charge": -0.75, "hydrogen_bonds_accepted": 0, "angle_from_the_leaving_atom": 173}, {"atoms": "Si2–O3", "group": "OH", "length_ang": 1.641, "bond_order": 0.74, "charge": -0.87, "hydrogen_bonds_accepted": 1, "angle_from_the_leaving_atom": 82}, {"atoms": "Si2–Cl4", "group": "Cl", "length_ang": 2.079, "bond_order": 0.83, "charge": -0.37, "hydrogen_bonds_accepted": 0, "angle_from_the_leaving_atom": 88}, {"atoms": "Si2–O7", "group": "OH", "length_ang": 1.632, "bond_order": 0.77, "charge": -0.9, "hydrogen_bonds_accepted": 0, "angle_from_the_leaving_atom": 83}], "other_changing_bonds": [{"atoms": "O1–H15", "length_ang": 1.067, "bond_order": 0.57}, {"atoms": "O8–H15", "length_ang": 1.415, "bond_order": 0.25}], "other_imaginary_modes_counted_as_real_per_cm": ["126i", "14i"]}, {"point": "the products' complex", "molecules": "SiH₃O₃Cl + Cl⁻ + H₃O⁺ + 2 H₂O", "free_energy_at_25_C_kJ_per_mol": {"ωB97M-V": -25.4, "PBE0-D3(BJ)": -32.7, "r²SCAN-D4": -37.2, "LC-ωPBE-D3(BJ)": -23.9, "CCSD(T)": -20.5, "ωB97M-V in C-PCM": -26.2}, "energy_without_thermal_terms_by_ωB97M-V_kJ_per_mol": -75.6, "centre": "Si2", "centre's_charge": 1.79, "centre's_neighbours": [{"atoms": "Si2–Cl5", "group": "Cl, which leaves", "length_ang": 4.094, "bond_order": 0, "charge": -0.75, "hydrogen_bonds_accepted": 2}, {"atoms": "Si2–O1", "group": "OH", "length_ang": 1.633, "bond_order": 0.73, "charge": -0.88, "hydrogen_bonds_accepted": 1}, {"atoms": "Si2–O3", "group": "OH", "length_ang": 1.608, "bond_order": 0.81, "charge": -0.92, "hydrogen_bonds_accepted": 0}, {"atoms": "Si2–Cl4", "group": "Cl", "length_ang": 2.066, "bond_order": 0.85, "charge": -0.37, "hydrogen_bonds_accepted": 0}, {"atoms": "Si2–O6", "group": "OH", "length_ang": 1.636, "bond_order": 0.73, "charge": -0.88, "hydrogen_bonds_accepted": 1}]}], "barrier": {"at_25_C_kJ_per_mol": {"ωB97M-V": 33.8, "PBE0-D3(BJ)": 40.1, "r²SCAN-D4": 35.8, "LC-ωPBE-D3(BJ)": 40.3, "CCSD(T)": 38.4, "ωB97M-V in C-PCM": 35.3}, "range_over_the_methods_kJ_per_mol": 6.5, "that_range_as_percent_of_ωB97M-V's_barrier": 19, "by_ωB97M-V_it_runs": "from the separate reactants to saddle 1", "its_parts_by_ωB97M-V_kJ_per_mol": {"energy_in_a_vacuum": 29.9, "the_continuum": -50.9, "zero_point_energy": 10.1, "thermal_enthalpy": -0.5, "minus_T_times_entropy": 45.2}, "the_same_rise_by_the_structures'_B3LYP-D4_kJ_per_mol": 41.6}, "rates": [{"celsius": 25, "barrier_by_ωB97M-V_kJ_per_mol": 33.8, "log10_of_the_rate_per_second_in_pure_water": {"ωB97M-V": 6.9, "PBE0-D3(BJ)": 5.8, "r²SCAN-D4": 6.5, "LC-ωPBE-D3(BJ)": 5.7, "CCSD(T)": 6.1, "ωB97M-V in C-PCM": 6.6}}, {"celsius": 80, "barrier_by_ωB97M-V_kJ_per_mol": 42.5, "log10_of_the_rate_per_second_in_pure_water": {"ωB97M-V": 6.6, "PBE0-D3(BJ)": 5.6, "r²SCAN-D4": 6.3, "LC-ωPBE-D3(BJ)": 5.6, "CCSD(T)": 5.9, "ωB97M-V in C-PCM": 6.4}}, {"celsius": 160, "barrier_by_ωB97M-V_kJ_per_mol": 55.3, "log10_of_the_rate_per_second_in_pure_water": {"ωB97M-V": 6.3, "PBE0-D3(BJ)": 5.5, "r²SCAN-D4": 6.0, "LC-ωPBE-D3(BJ)": 5.5, "CCSD(T)": 5.7, "ωB97M-V in C-PCM": 6.1}}], "net_reaction": {"about": "That bond's reaction with the neutral reagent, between separate molecules in the continuum with no explicit water, each at 1 mol/L but for water, which is pure. Against eight measured equilibria, ωB97M-V's net reactions are 28 kJ/mol (109%) too favourable for the four in which HF replaces a borate's OH, and 6 (47%) off on average for the rest.", "smiles": "O + O[Si](O)(Cl)Cl >> Cl + O[Si](O)(O)Cl", "free_energy_at_25_C_kJ_per_mol": {"ωB97M-V": -17.5, "PBE0-D3(BJ)": -12.1, "r²SCAN-D4": -17.0, "LC-ωPBE-D3(BJ)": -15.7, "CCSD(T)": -17.0, "ωB97M-V in C-PCM": -23.8}, "energy_without_thermal_terms_by_ωB97M-V_kJ_per_mol": -4.0}, "other_saddles_or_held_points": {"about": "These are the structures' own B3LYP-D4 energies, with no thermal terms, above the reactants' complex. None is on the paths above.", "list": [{"between": ["the reactants' complex", "the products' complex"], "is_a_saddle": true, "energy_kJ_per_mol": 60.4, "changing_bonds_ang": ["Si–O 2.55"]}]}, "starts_in_the_search": 10380, "doubts": ["Some of these results are doubtful; see the notes after them."], "series": ["Si–Cl, with OH or Cl on the centre, in which what changes is the number of Cl groups on the centre", "SiCl(OH)₂–Cl with each etchant"], "structures_ang": {"the separate cluster": ["O -0.003 -1.435 -0.585", "Si -0.034 0.026 0.104", "O 0.515 1.027 -1.039", "Cl 1.144 0.091 1.791", "Cl -1.937 0.537 0.700", "H -0.291 -2.225 -0.101", "H 0.605 1.978 -0.870"], "the reactants' complex": ["O -0.634 -1.850 -1.328", "Si -1.999 -1.104 -0.914", "O -2.106 -0.574 0.603", "Cl -3.521 -2.463 -1.183", "Cl -2.348 0.476 -2.219", "O -0.415 1.255 1.438", "O 0.884 1.979 -0.813", "O 1.652 -0.683 -0.770", "O 1.542 -0.643 1.927", "H 0.259 -1.423 -1.144", "H -1.495 0.152 0.938", "H 0.003 1.661 0.631", "H -0.746 1.986 1.982", "H 0.313 2.167 -1.573", "H 1.220 1.064 -0.961", "H 1.746 -0.737 0.219", "H 2.458 -1.067 -1.148", "H 2.316 -0.275 2.380", "H 0.870 0.078 1.936"], "saddle 1": ["O -0.583 -1.790 -0.216", "Si 0.071 -1.454 -1.662", "O 1.667 -1.615 -2.001", "Cl -1.005 -0.120 -2.865", "Cl -0.513 -3.279 -2.626", "O 0.834 0.456 -0.723", "O -1.219 2.127 0.119", "O 1.765 -0.093 1.787", "O -0.995 -0.038 1.806", "H -1.010 3.030 0.406", "H 2.220 -0.852 -1.771", "H -0.692 -1.110 0.499", "H 1.281 0.292 0.147", "H -2.003 2.213 -0.447", "H -1.225 0.800 1.343", "H 0.825 -0.075 2.071", "H 0.129 1.114 -0.521", "H -1.737 -0.246 2.393", "H 2.189 0.639 2.259"], "intermediate 1": ["O 1.736 1.250 -1.886", "Si 1.929 0.778 -0.317", "O 2.820 -0.491 0.245", "Cl 3.795 2.176 -0.124", "Cl 0.878 1.900 1.134", "O 0.559 -0.368 -0.556", "O -1.749 0.403 -1.378", "O -0.390 -1.735 1.400", "O -2.901 -0.665 0.905", "H 2.337 1.953 -2.173", "H 3.714 -0.260 0.539", "H -0.312 -0.005 -0.950", "H -3.196 -0.031 1.579", "H -1.851 1.367 -1.406", "H -2.273 0.105 -0.597", "H -0.386 -2.695 1.264", "H 0.276 -0.958 0.230", "H -1.333 -1.458 1.309", "H -3.653 -1.266 0.780"], "saddle 2": ["O -0.621 -0.069 -0.443", "Si 0.141 1.201 0.447", "O 1.669 0.711 0.105", "Cl -0.530 0.702 2.350", "Cl 1.436 3.260 1.535", "O -3.043 0.105 -1.210", "O -0.676 2.387 -0.322", "O -0.033 -2.464 -0.157", "O 2.572 -1.950 0.184", "H -1.604 0.024 -0.738", "H 2.343 1.300 0.487", "H -3.226 0.963 -1.628", "H -3.663 0.054 -0.463", "H -0.436 3.279 -0.023", "H -0.382 -1.100 -0.301", "H -0.410 -2.829 0.659", "H 0.954 -2.434 -0.016", "H 2.381 -0.989 0.119", "H 3.126 -2.153 -0.585"], "the products' complex": ["O -0.134 -0.545 -1.898", "Si 1.216 -1.076 -1.147", "O 0.818 -2.214 -0.083", "Cl 2.475 -1.950 -2.532", "Cl 0.137 -1.531 2.775", "O 1.951 0.238 -0.506", "O -2.506 -0.266 -0.467", "O 0.407 2.269 0.604", "O -1.381 0.739 1.587", "H -0.069 0.089 -2.630", "H 0.597 -1.985 0.866", "H 2.819 0.155 -0.079", "H 1.047 1.632 0.212", "H -3.109 0.352 -0.909", "H -1.747 -0.381 -1.082", "H 0.905 2.764 1.273", "H -0.663 1.389 1.224", "H -0.885 -0.030 2.027", "H -1.878 0.349 0.766"]}, "notes_on_the_results": {"doubts": ["For saddle 2: a further imaginary mode of 126i cm⁻¹ remained, though it was pushed along that mode and relaxed again."]}, "run_times": ["search by a learned potential (OrbMol-v2) plus a model of solvation, 2 runs (12 to 19 atoms): 287 to 991 s each on 16 vCPUs (AMD EPYC).", "convergence of saddles, with the descents to their ends, by B3LYP-D4 in C-PCM water, in PySCF, 4 runs (19 atoms): 230 to 427 s each on 8 vCPUs (AMD EPYC, Intel Xeon).", "relaxation of the lowest candidates by B3LYP-D4 in C-PCM water, in PySCF, 3 runs (19 atoms): 255 to 272 s each on 8 vCPUs (AMD EPYC).", "vibrations by B3LYP-D4 in C-PCM water, in PySCF, 5 runs (19 atoms): 303 to 388 s each on 16 vCPUs (AMD EPYC, Intel Xeon).", "search by a learned potential (OrbMol-v2) plus a model of solvation, 4 runs (2 to 8 atoms): 9 to 157 s each on 4 vCPUs (AMD EPYC, Intel Xeon).", "relaxation of the lowest candidates by B3LYP-D4 in C-PCM water, in PySCF, 5 runs (2 to 12 atoms): 16 to 133 s each on 4 vCPUs (AMD EPYC).", "vibrations by B3LYP-D4 in C-PCM water, in PySCF, 5 runs (2 to 12 atoms): 7 to 235 s each on 4 vCPUs (AMD EPYC, Intel Xeon).", "def2-TZVPD single points in PySCF, in four functionals in SMD water, and in ωB97M-V also in C-PCM and a vacuum, 10 runs (2 to 19 atoms): 9 to 531 s each on 4 vCPUs (AMD EPYC)."]}